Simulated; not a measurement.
{"formula": "Mg2HfZn6", "space_group": "Immm", "property": "orbital make-up of the electronic states", "method": {"name": "r²SCAN, with Löwdin's projections of the states", "program": "our DFT code", "known_error": "In our tests on 61 crystals, our DFT code and VASP agreed within 0.05 eV on a centre and 1 point on a share nine times in ten, but another choice of orbitals often changes a share by 10 to 60% of itself, and typically moves a centre by 0.1 eV, or by 0.3 for an early metal's d and 0.7 for a metal's p."}, "notes": ["Our DFT code projects the states on free atoms' orbitals, made orthogonal by Löwdin's method, and our own script averages over energy, so counts and shares are approximate.", "A shell's centre is the mean energy of the middle 80% of its filled states, over all its element's atoms, and its marks are the means around their 10% and 90% points. Its count includes its share of the bonds, so a formally empty shell has one too.", "In our tests against measurement (in arXiv:1505.05245 and arXiv:2007.11150), r²SCAN put the d states of Zn and Cd 1.6 to 3.2 eV too high.", "Energies are from the Fermi level, and states are counted down to −17 eV. A shell may have gaps between its marks, so its centre is a mean and needn't be a level. Weight in a distant band can pull a mark far out, and the centre too.", "Densities of states are of both spins, and are converged to about 5%, except beside narrow peaks and in dips. Those at the Fermi level are averaged over about 0.1 eV, so beside a steep edge they take in its tail.", "These states are calculated without spin–orbit coupling, which would split Hf 5d."], "caution": "Some of these results are doubtful; see the notes after them.", "values": {"filled_shells": {"Hf 5d": {"electrons_per_atom": 3.9, "centre_eV": -2.06, "lower_mark_eV": -5.9, "upper_mark_eV": -0.3}, "Zn 3d": {"electrons_per_atom": 10.0, "centre_eV": -7.64, "lower_mark_eV": -8.1, "upper_mark_eV": -7.2}}, "states_at_the_fermi_level_per_eV_per_atom": 0.33, "mean_states_per_eV_per_atom_in_ranges_from_the_fermi_level": {"−1.5 to 0 eV": 0.38, "−0.3 to 0 eV": 0.33, "0 to 0.3 eV": 0.31, "0 to 1.5 eV": 0.33}, "shares_at_the_fermi_level_percent": {"Hf 5d": 38, "Zn 3d": 2, "the rest": 60}, "states_at_the_fermi_level_per_eV_per_atom_of_its_element": {"Hf 5d": 1.13, "Zn 3d": 0.009}}, "structure": {"cell": {"a": 2.949, "b": 7.517, "c": 13.326}, "sites": [["Mg", "4i", 0, 0, 0.3542], ["Hf", "2b", 0, 0.5, 0.5], ["Zn", "4g", 0, 0.3269, 0], ["Zn", "8l", 0, 0.1732, 0.1721]], "relaxed_in": "r²SCAN", "starting_structure": "a calculated one from the Alexandria database"}, "ground_state": {"method": "r²SCAN", "program": "our DFT code", "energy_above_hull_meV_per_atom": 113, "magnetic_order": "none"}, "notes_on_the_results": {"notes": ["Within 1.5 eV of the Fermi level the density of states, per eV and atom and averaged over about 0.1 eV, is highest (0.43) at −0.80 eV. Within 1.5 eV of the Fermi level it is lowest (0.28) at +1.20 eV.", "The rest of the states lies in shells that aren't named, such as most elements' outer s, or in no orbital, as between the atoms. At the Fermi level it is so large that the named shells are a poor description. Most metals' empty p shells aren't projected on, so their neighbours' counts and shares take in part of that weight."]}, "run_times": {"this_property": ["Our DFT code, r²SCAN single point with density of states (9 atoms, 12×12×12 k-mesh, 23×23×23 k-mesh for the density of states): 70 s on 16 vCPUs (AMD EPYC)."]}}